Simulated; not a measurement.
{"material": "amorphous Y₂O₃", "defect": "Zr in place of Y", "method": "These results are calculated by density functional theory, in the hybrid HSE06 unless a key names another functional. The film is modelled by 6 periodic cells, with no surface, which were chosen from 12 for a low energy and a wide gap. First the learned potential PET-MAD-S 1.6 quenched them from the melt at about 600 K/ps, with springs to keep hot anions from pairing. r²SCAN then aged each by keeping whichever of over 100 local disturbances lowered it, and r²SCAN+rVV10 relaxed it to zero stress. Plain r²SCAN then relaxed its atoms once more. Each site is a random Y atom of a cell. The film only relaxes about the defect, and isn't melted or annealed with it, so an impurity that was there during growth may be bonded otherwise. Our plane-wave PAW DFT code relaxed each charge at fixed volume and spin, first in r²SCAN (500 eV) from distorted starts and from the neighbouring charges' structures, and then in HSE06 (450 eV) from the best of those, at the k-point (¼, ¼, ¼), with Γ too for the band edges. Spin–orbit coupling and zero-point motion are left out. Charged cells have Kumagai and Oba's correction, and vertical levels that of Gake et al., both in our own code, with the film's dielectric constants from perturbation theory in r²SCAN, at Γ in one to three of its cells.", "known_error": "In our tests, mostly on vacancies, H and main-group guests in oxides and nitrides, a site's thermodynamic level in HSE06 moved by 0.05 eV in VASP at the same structures (root mean square), by 0.2 in a cell four times as large, and by 0.2 with 60% more starts, which moved a mean of six sites by 0.1. Most hardly moved, and a few by 1 eV or more. Those starts moved HSE06's vertical levels by 0.4 eV, and formation energies in both HSE06 and r²SCAN by 0.2, apart from two sites in Si₃N₄. Where we compared them, HSE06's gaps of such cells lay from about 1.5 eV under measured ones (SiO₂ and AlN) to about 1 over (Nb₂O₅), so whether a level near an edge is in a real film's gap isn't settled.", "check_against_measurements": "In HSE06, eleven vertical levels in amorphous oxides were 0.9 eV from measured absorption, photoemission and detrapping energies (root mean square), which misses our bar of 0.6, though an absorption also has the attraction that these leave out. The error in a change was 1.2 eV, against 2.1 for predicting none. HSE06's thermodynamic levels in two silicate glasses failed against redox potentials in melts: under 80% of pairs were in order, and changes were worse than predicting none. A melt compensates each charge and these cells don't, and the errors follow the defect's charge, by about 1 eV for each unit.", "definitions": "A level is the Fermi level at which two relaxed charges are equal in energy, whatever barrier lies between them. A vertical level keeps the atoms of its first charge, and has no attraction between electron and hole. Each method's edges are its own highest filled and lowest empty levels of the same cell with nothing added. They can be tail states, and they and the film's own traps can lie on the miscoordinated atoms that a fast quench leaves. U is the level at which a charge gains an electron less that at which it loses one. It is given only at sites where every carrier is on or beside the defect, and the spin on the Zr changes in both steps with no bond between anions made or broken, so its mean needn't be the difference of the mean levels. A carrier counts as spread if under about half of it lies in a sphere of 15 atoms' volume. So small a cell can't hold a shallow, hydrogen-like state. A state with no unpaired electron is spin-restricted. Each method has its own state of each charge, which is the lowest that it found, except that one with a spread carrier has to be 0.7 eV lower to count, and one with a carrier trapped elsewhere 0.5 eV. Charges that weren't tried can be lower, as the film itself can trap further carriers. A bond is any contact within 0.45 Å of the covalent radii's sum that no third atom bridges at over 80°. Formation energies have the Fermi level at the method's own valence edge, and exchange atoms with ω-Zr and hcp Y. They leave out what the glass itself gained, where undoing the defect shows a gain. If the Zr held all the change, its formal valence would be the charge plus 3.", "charges_tried": ["+1", "0", "−1"], "sites": 6, "levels": [{"charges": "+1/0", "above_valence_edge_in_hse06_ev": {"mean": 4.83, "standard_deviation": 0.31, "sites": 6}, "below_conduction_edge_in_hse06_ev": {"mean": 0.37, "standard_deviation": 0.23, "sites": 6}, "above_valence_edge_by_site_in_hse06_ev": [5.29, 4.87, 4.85, 4.91, 4.71, 4.33], "above_valence_edge_where_all_carriers_are_on_or_beside_the_defect_in_hse06_ev": {"mean": 4.93, "standard_deviation": 0.22, "sites": 5}, "above_valence_edge_in_r2scan_ev": {"mean": 3.9, "standard_deviation": 0.21, "sites": 6}, "notes_on_hse06": ["At 1 of the 6 sites a carrier lies mainly on the film's atoms beyond the defect's first neighbours at charge 0, in a trap that the film has anyway or that the defect made."]}, {"charges": "0/−1", "above_valence_edge_in_hse06_ev": {"mean": 4.71, "standard_deviation": 0.27, "sites": 6}, "below_conduction_edge_in_hse06_ev": {"mean": 0.49, "standard_deviation": 0.3, "sites": 6}, "above_valence_edge_by_site_in_hse06_ev": [4.34, 5.02, 4.96, 4.8, 4.49, 4.63], "above_valence_edge_where_all_carriers_are_on_or_beside_the_defect_in_hse06_ev": {"mean": 4.93, "standard_deviation": 0.11, "sites": 3}, "above_valence_edge_in_r2scan_ev": {"mean": 3.96, "standard_deviation": 0.24, "sites": 6}, "notes_on_hse06": ["At 2 of the 6 sites a carrier lies mainly on the film's atoms beyond the defect's first neighbours at charge −1, in a trap that the film has anyway or that the defect made.", "At 1 of the 6 sites a carrier lies mainly on the film's atoms beyond the defect's first neighbours at charge 0 and −1, in a trap that the film has anyway or that the defect made."]}, {"charges": "+1/−1", "above_valence_edge_in_hse06_ev": {"mean": 4.77, "standard_deviation": 0.19, "sites": 6}, "below_conduction_edge_in_hse06_ev": {"mean": 0.43, "standard_deviation": 0.15, "sites": 6}, "above_valence_edge_by_site_in_hse06_ev": [4.82, 4.94, 4.9, 4.86, 4.6, 4.48], "above_valence_edge_where_all_carriers_are_on_or_beside_the_defect_in_hse06_ev": {"mean": 4.9, "standard_deviation": 0.04, "sites": 3}, "above_valence_edge_in_r2scan_ev": {"mean": 3.93, "standard_deviation": 0.2, "sites": 6}, "notes_on_hse06": ["At 3 of the 6 sites a carrier lies mainly on the film's atoms beyond the defect's first neighbours at charge −1, in a trap that the film has anyway or that the defect made."]}], "vertical_levels": [{"from_charge": "0", "to_charge": "+1", "above_valence_edge_in_hse06_ev": {"mean": 3.59, "standard_deviation": 0.31, "sites": 5}, "below_conduction_edge_in_hse06_ev": {"mean": 1.62, "standard_deviation": 0.31, "sites": 5}, "above_valence_edge_by_site_in_hse06_ev": [3.92, 3.38, 3.28, 3.94, 3.44, null], "notes_on_hse06": ["At 1 of the 6 sites there is no value, as a carrier lay away from the defect, the orbital nearest the gap wasn't the defect's, the changed state wasn't found on it, or a calculation failed. The mean leaves such sites out."]}, {"from_charge": "−1", "to_charge": "0", "above_valence_edge_in_hse06_ev": {"mean": 3.94, "standard_deviation": 0.03, "sites": 2}, "below_conduction_edge_in_hse06_ev": {"mean": 1.32, "standard_deviation": 0.02, "sites": 2}, "above_valence_edge_by_site_in_hse06_ev": [null, 3.91, 3.96, null, null, null], "notes_on_hse06": ["At 4 of the 6 sites there is no value, as a carrier lay away from the defect, the orbital nearest the gap wasn't the defect's, the changed state wasn't found on it, or a calculation failed. The mean leaves such sites out."]}], "u_by_charge_in_hse06_ev": {"0": {"mean": 0.05, "standard_deviation": 0.14, "sites": 3}}, "states_in_hse06": [{"charge": "+1", "sites_where_it_is_the_lowest_of_the_charges_tried_somewhere_in_the_gap": 6, "sites_by_unpaired_electrons": {"0": 6}, "bonds_of_the_added_Zr": {"O": {"mean_number": 5.7, "mean_length_angstrom": 2.12}}, "formation_energy_in_r2scan_ev": {"mean": -2.21, "standard_deviation": 0.35, "sites": 6}}, {"charge": "0", "sites_by_where_its_carriers_lie": {"on or beside the defect": 5, "some trapped elsewhere in the film": 1}, "sites_where_it_is_the_lowest_of_the_charges_tried_somewhere_in_the_gap": 3, "sites_by_unpaired_electrons": {"1": 6}, "sites_by_element_with_most_spin": {"Zr": 5, "Y": 1}, "the_guests_spin_and_bonds_are_of": "the 5 of these sites with no carrier elsewhere", "spin_on_the_added_Zr_where_the_state_has_unpaired_electrons": {"mean": 0.44, "standard_deviation": 0.13, "sites": 5}, "bonds_of_the_added_Zr": {"O": {"mean_number": 5.2, "mean_length_angstrom": 2.14}}, "formation_energy_in_r2scan_ev": {"mean": 1.69, "standard_deviation": 0.38, "sites": 6}}, {"charge": "−1", "sites_by_where_its_carriers_lie": {"some trapped elsewhere in the film": 3, "on or beside the defect": 3}, "sites_where_it_is_the_lowest_of_the_charges_tried_somewhere_in_the_gap": 6, "sites_by_unpaired_electrons": {"0": 5, "2": 1}, "sites_by_element_with_most_spin": {"Y": 1}, "the_guests_spin_and_bonds_are_of": "the 3 of these sites with no carrier elsewhere", "bonds_of_the_added_Zr": {"O": {"mean_number": 5.3, "mean_length_angstrom": 2.17}}, "formation_energy_in_r2scan_ev": {"mean": 5.65, "standard_deviation": 0.52, "sites": 6}}], "film": {"cells": 6, "atoms_in_a_cell": {"O": 63, "Y": 42}, "atoms_of_all_its_cells_by_number_of_bonds_in_r2scan": {"O": {"3": 35, "4": 296, "5": 45, "6": 2}, "Y": {"5": 39, "6": 160, "7": 53}}, "density_in_r2scan_rvv10_g_per_cm3": 5.09, "static_dielectric_constant_in_r2scan": 17.94, "electronic_dielectric_constant_in_r2scan": 3.91, "gap_in_hse06_ev": 5.2, "gap_in_r2scan_ev": 4.19, "cells_found_to_trap_one_hole_stably_with_nothing_added_in_hse06": "6 of 6", "level_of_that_hole_above_valence_edge_in_hse06_ev": {"mean": 0.88, "standard_deviation": 0.12, "sites": 6}, "cells_found_to_trap_one_electron_stably_with_nothing_added_in_hse06": "6 of 6", "level_of_that_electron_above_valence_edge_in_hse06_ev": {"mean": 4.74, "standard_deviation": 0.13, "sites": 6}}, "run_times": ["a batch of r²SCAN relaxations in our DFT code, 85 runs (105 atoms): 16 to 776 s each on 16 vCPUs (AMD EPYC, Intel Xeon).", "a batch of r²SCAN single points in our DFT code, 6 runs (105 atoms): 10 to 14 s each on 16 vCPUs (AMD EPYC).", "a batch of HSE06 relaxations in our DFT code, 33 runs (105 atoms): 70 to 2,772 s each on 16 vCPUs (AMD EPYC, Intel Xeon).", "a batch of HSE06 single points in our DFT code, 11 runs (105 atoms): 34 to 305 s each on 16 vCPUs (AMD EPYC, Intel Xeon)."]}